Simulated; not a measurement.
{"material": "amorphous SiO₂/largely crystalline HfO₂ with an oxide layer of 50% B and 50% Ca", "family": "dipole layers between amorphous silica and largely crystalline hafnia", "design": {"dopant": "Ca", "codopant": "B", "share": 50}, "added_cations_1e14_per_cm2": {"B": 3.63, "Ca": 3.63}, "method": "Learned potentials made this structure. NEP89 quenched the two films, and PET-MAD relaxed them, and then, with every mass set to 25 u, melted the middle of the stack at 5000 K, held it at 3200 K for 4.5 ps, cooled it to 1400 K in 9 ps and then to 100 K, and relaxed it. r²SCAN at 500 eV (PAW, Γ point, dipole correction) then relaxed it for up to 12 steps, towards 0.12 eV/Å. Atoms tagged 0 stayed where the potentials put them, and those tagged 2 moved as one body. The undoped stacks' and crystalline oxides' values were calculated beforehand in the DFT code, with the same PAW files. A threshold shift is the vacuum step of a blank, which is the same stack with a layer of HfO₂, less this stack's.", "check_against_measurements": "This method missed its check: for six elements, differences between mean shifts were 0.32 V off, where 0.25 was allowed and predicting no change gives 0.44. That supports a large change's direction, and not its size. The other quantities are unchecked. No measured shift was compared for B. No measured shift was compared for Ca.", "limits": "There is no silicon channel, gate metal or fixed charge, and the layer was put at the interface by hand. The potentials have no explicit long-range electrostatics. PET-MAD's energies favour large dipoles more than r²SCAN's do, so it probably exaggerates differences between layers. The slab's free faces can set its gap. The melt's height is fixed by an assumed volume for each oxide, which the added thickness mostly repeats.", "note": "This is one small glass. Its step scatters from glass to glass by 0.6 to 1.2 V, depending on the layer, so only the mean of many is a prediction. A state's shares are as the DFT code divides it among the atoms, and another division would give other shares.", "zero_of_the_shifts": "The blank only adds HfO₂ to HfO₂, which should shift nothing, yet its vacuum step lies 0.26 ± 0.05 V from that of the stack with no layer, for an unknown cause. So the zero of these shifts is unsure by about that much, and those from the blank were mostly more negative than the measured ones.", "threshold_shift_of_all_cells_V": {"mean": -0.657, "standard_error": 0.076, "cells": 128, "mean_from_the_stack_with_no_layer": -0.392}, "r2SCAN": {"vacuum_step_hafnia_less_silica_eV": -1.427, "slab_gap_eV": 4.31, "highest_filled_state_shares": {"Si": 0.01, "O": 0.92, "Hf": 0.0, "B": 0.03, "Ca": 0.03}, "lowest_empty_state_shares": {"Si": 0.0, "O": 0.44, "Hf": 0.55, "B": 0.01, "Ca": 0.0}, "threshold_shift_V": -0.974, "largest_force_left_eV_per_angstrom": 0.116, "dopants": {"B": {"effective_coordination_number": 2.92, "oxygen_bond_angstrom": 1.365, "share_of_its_oxygens_on_Si": 0.42, "share_of_its_oxygens_on_Hf": 0.42}, "Ca": {"effective_coordination_number": 4.69, "oxygen_bond_angstrom": 2.358, "share_of_its_oxygens_on_Si": 0.59, "share_of_its_oxygens_on_Hf": 0.47}}, "Si_O_Si_bridges": 41, "oxygens_on_one_Si": 14, "O_O_bonds": 0}, "structure_from_the_learned_potentials": {"cell_angstrom": [10.5, 10.5, 29.0], "elements": "Si O O O O O Si Si Si O O Si O O O O Si O Si O O Si Si O O O Si O O Si O O Si Si O Si O Si O O Si Si Si O O O O O Si O O O O O O O O O Si O O O Si O Si O Si O O O Si O Hf Hf Hf O O O O O O O O O O O O Hf Hf Hf O O Hf Hf Hf O Hf Hf O Hf Hf O O O O O Hf O O O Hf Hf O Hf O O O Hf O Hf O O O O O O O O Hf O O O O O O Hf Hf Hf O Hf O O O O O B O Ca O O B Ca Ca O O O B B O O O Ca", "tags": "111000101110100101011000000101000111100011001001010100101011011010010101222211222112211111121122212121211122111121112212211112222212212122211122111111111111111111", "positions_angstrom": [[0.241, 7.396, 12.383], [8.953, 5.246, 10.105], [4.961, 9.814, 10.435], [1.648, 9.165, 5.859], [3.771, 7.743, 5.482], [7.476, 1.032, 6.122], [9.701, 3.674, 12.927], [8.667, 5.42, 8.536], [7.749, 5.148, 11.214], [4.612, 2.815, 11.527], [6.787, 3.963, 10.682], [5.131, 8.196, 6.268], [9.167, 2.199, 13.241], [7.151, 5.95, 8.416], [3.136, 3.356, 7.425], [7.064, 6.635, 11.302], [9.757, 3.975, 6.513], [0.237, 7.023, 13.976], [4.71, 3.02, 7.397], [4.58, 2.503, 17.573], [1.79, 4.362, 9.623], [0.182, 9.459, 6.475], [2.316, 7.725, 6.178], [6.136, 0.165, 8.145], [9.752, 8.157, 6.138], [8.655, 4.036, 7.702], [6.038, 0.501, 6.585], [2.423, 9.547, 10.434], [9.465, 2.635, 5.708], [1.43, 4.619, 11.195], [4.958, 1.707, 6.459], [1.26, 6.576, 5.758], [10.224, 6.617, 6.323], [3.783, 8.817, 10.944], [2.144, 0.691, 12.456], [5.795, 2.711, 10.41], [8.297, 8.32, 15.12], [5.891, 5.716, 7.427], [1.317, 1.88, 8.726], [0.708, 3.971, 7.23], [6.326, 10.323, 9.739], [3.931, 1.508, 16.406], [0.189, 0.71, 8.885], [9.818, 6.382, 7.895], [9.364, 7.664, 11.555], [0.458, 9.828, 8.051], [9.933, 0.17, 5.76], [6.588, 1.276, 10.476], [9.016, 1.282, 6.476], [0.197, 3.646, 11.637], [6.062, 6.858, 6.253], [0.178, 0.323, 10.48], [9.345, 1.273, 8.097], [4.539, 5.926, 8.318], [3.748, 7.402, 10.171], [2.402, 7.455, 7.788], [0.861, 8.925, 12.416], [9.585, 5.311, 5.585], [1.366, 10.204, 11.467], [2.646, 4.033, 12.128], [4.741, 8.423, 7.839], [3.949, 8.516, 12.483], [7.538, 9.435, 14.215], [5.104, 2.772, 8.941], [7.803, 8.107, 11.377], [5.697, 9.625, 5.762], [1.774, 3.389, 8.295], [8.437, 0.257, 14.252], [5.662, 4.224, 6.827], [6.044, 9.756, 14.722], [3.788, 7.325, 8.595], [7.443, 9.145, 10.126], [4.292, 4.606, 23.079], [7.792, 9.858, 23.097], [6.042, 1.942, 21.982], [7.792, 0.826, 21.704], [2.463, 7.377, 19.834], [2.605, 9.904, 19.324], [6.044, 8.564, 23.466], [4.293, 3.353, 21.494], [7.796, 8.608, 21.512], [0.778, 4.917, 17.488], [7.796, 10.363, 17.872], [6.04, 5.753, 23.511], [6.039, 0.507, 23.518], [3.979, 1.851, 14.861], [5.647, 6.94, 15.311], [2.31, 6.404, 17.723], [4.178, 8.674, 19.448], [7.45, 6.934, 16.212], [5.814, 9.996, 19.448], [4.292, 0.826, 21.697], [0.28, 5.538, 15.499], [0.941, 3.651, 19.231], [4.292, 9.86, 23.094], [0.792, 0.827, 21.698], [0.792, 4.607, 23.084], [6.177, 1.006, 18.208], [4.294, 8.605, 21.51], [7.662, 3.691, 19.449], [7.79, 4.606, 23.082], [2.365, 1.223, 16.666], [2.542, 0.51, 23.515], [1.098, 6.19, 11.609], [9.744, 7.241, 19.881], [2.787, 4.808, 18.999], [2.544, 7.196, 21.991], [9.538, 3.314, 23.457], [0.503, 10.458, 17.445], [0.896, 7.789, 17.624], [4.293, 3.548, 19.39], [0.908, 8.871, 19.329], [9.545, 8.566, 23.467], [7.495, 8.651, 19.199], [7.792, 2.361, 17.956], [4.796, 0.186, 16.903], [7.793, 6.081, 21.699], [9.541, 1.944, 21.986], [2.278, 6.155, 15.717], [9.544, 7.197, 21.992], [2.544, 5.754, 23.512], [6.506, 8.314, 17.399], [3.249, 9.054, 15.061], [9.587, 2.326, 19.878], [2.491, 2.437, 19.806], [2.543, 3.314, 23.45], [0.787, 3.354, 21.5], [9.543, 0.509, 23.519], [2.542, 1.943, 21.98], [7.792, 3.354, 21.497], [8.245, 6.823, 18.222], [9.542, 5.754, 23.512], [0.794, 6.079, 21.698], [8.87, 5.605, 15.868], [0.792, 8.604, 21.51], [9.397, 0.938, 18.416], [0.792, 9.861, 23.093], [6.043, 7.196, 21.99], [6.041, 3.312, 23.451], [4.873, 8.673, 16.08], [9.566, 9.843, 19.582], [3.9, 7.732, 17.661], [4.293, 6.079, 21.693], [2.542, 8.566, 23.464], [0.204, 0.892, 14.582], [4.092, 3.98, 12.138], [0.535, 2.234, 17.781], [1.897, 2.34, 13.859], [5.985, 4.633, 19.134], [5.989, 7.508, 19.932], [9.163, 6.291, 19.088], [3.865, 6.64, 13.796], [4.269, 0.039, 13.412], [9.321, 4.933, 19.307], [4.752, 4.909, 12.761], [7.348, 8.913, 12.689], [1.209, 1.124, 17.311], [9.492, 1.106, 14.049], [6.005, 2.173, 19.873], [8.492, 4.712, 12.611], [0.212, 4.058, 14.178], [1.007, 9.214, 15.167]]}, "structure_after_r2SCAN": {"cell_angstrom": [10.5, 10.5, 29.0], "elements": "Si O O O O O Si Si Si O O Si O O O O Si O Si O O Si Si O O O Si O O Si O O Si Si O Si O Si O O Si Si Si O O O O O Si O O O O O O O O O Si O O O Si O Si O Si O O O Si O Hf Hf Hf O O O O O O O O O O O O Hf Hf Hf O O Hf Hf Hf O Hf Hf O Hf Hf O O O O O Hf O O O Hf Hf O Hf O O O Hf O Hf O O O O O O O O Hf O O O O O O Hf Hf Hf O Hf O O O O O B O Ca O O B Ca Ca O O O B B O O O Ca", "tags": "111000101110100101011000000101000111100011001001010100101011011010010101222211222112211111121122212121211122111121112212211112222212212122211122111111111111111111", "positions_angstrom": [[0.076, 7.543, 12.225], [8.907, 5.27, 10.108], [4.853, 9.91, 10.39], [1.648, 9.165, 5.859], [3.771, 7.743, 5.482], [7.476, 1.032, 6.122], [9.514, 3.902, 12.869], [8.667, 5.42, 8.536], [7.626, 5.268, 11.137], [4.527, 2.913, 11.526], [6.712, 4.032, 10.654], [5.131, 8.196, 6.268], [8.894, 2.443, 12.989], [7.151, 5.95, 8.416], [3.136, 3.356, 7.425], [6.947, 6.744, 11.143], [9.757, 3.975, 6.513], [-0.177, 7.181, 13.778], [4.71, 3.02, 7.397], [4.081, 3.024, 17.261], [1.753, 4.389, 9.616], [0.182, 9.459, 6.475], [2.316, 7.725, 6.178], [6.136, 0.165, 8.145], [9.752, 8.157, 6.138], [8.655, 4.036, 7.702], [6.038, 0.501, 6.585], [2.32, 9.604, 10.373], [9.465, 2.635, 5.708], [1.382, 4.77, 11.161], [4.958, 1.707, 6.459], [1.26, 6.576, 5.758], [10.224, 6.617, 6.323], [3.687, 8.9, 10.905], [1.992, 0.889, 12.274], [5.736, 2.769, 10.426], [7.971, 8.667, 15.029], [5.891, 5.716, 7.427], [1.317, 1.88, 8.726], [0.708, 3.971, 7.23], [6.245, 10.403, 9.734], [3.494, 1.993, 16.092], [0.189, 0.71, 8.885], [9.818, 6.382, 7.895], [9.264, 7.82, 11.315], [0.458, 9.828, 8.051], [9.933, 0.17, 5.76], [6.501, 1.326, 10.531], [9.016, 1.282, 6.476], [0.162, 3.836, 11.706], [6.062, 6.858, 6.253], [0.042, 0.354, 10.455], [9.345, 1.273, 8.097], [4.539, 5.926, 8.318], [3.718, 7.46, 10.17], [2.402, 7.455, 7.788], [0.75, 9.035, 12.355], [9.585, 5.311, 5.585], [1.264, 10.284, 11.399], [2.609, 4.258, 12.122], [4.741, 8.423, 7.839], [3.81, 8.696, 12.46], [7.236, 9.682, 14.006], [5.104, 2.772, 8.941], [7.687, 8.201, 11.25], [5.697, 9.625, 5.762], [1.774, 3.389, 8.295], [8.063, 0.536, 13.914], [5.662, 4.224, 6.827], [5.731, 10.071, 14.425], [3.788, 7.325, 8.595], [7.359, 9.235, 10.022], [3.783, 5.263, 22.77], [7.284, 10.516, 22.789], [5.533, 2.599, 21.674], [7.283, 1.484, 21.396], [1.96, 8.019, 19.538], [2.115, 10.531, 18.977], [5.535, 9.221, 23.158], [3.784, 4.01, 21.186], [7.287, 9.265, 21.203], [0.262, 5.534, 17.358], [7.314, 10.95, 17.572], [5.531, 6.41, 23.203], [5.53, 1.164, 23.21], [3.662, 2.301, 14.549], [5.206, 7.311, 15.137], [1.859, 6.987, 17.481], [3.688, 9.313, 19.142], [6.999, 7.31, 16.051], [5.335, 10.611, 19.151], [3.783, 1.483, 21.388], [-0.183, 5.859, 15.358], [0.433, 4.224, 18.978], [3.783, 10.517, 22.786], [0.283, 1.484, 21.389], [0.283, 5.264, 22.776], [5.704, 1.596, 17.902], [3.786, 9.263, 21.202], [7.156, 4.3, 19.124], [7.282, 5.263, 22.774], [1.887, 1.838, 16.266], [2.033, 1.167, 23.206], [1.025, 6.352, 11.522], [9.267, 7.874, 19.57], [2.329, 5.402, 18.741], [2.035, 7.853, 21.683], [9.03, 3.971, 23.149], [0.048, 11.061, 17.136], [0.454, 8.399, 17.298], [3.803, 4.122, 19.07], [0.428, 9.494, 19.008], [9.036, 9.223, 23.159], [6.999, 9.241, 18.883], [7.311, 2.962, 17.645], [4.362, 0.685, 16.605], [7.284, 6.738, 21.39], [9.032, 2.602, 21.678], [1.852, 6.562, 15.527], [9.035, 7.854, 21.684], [2.035, 6.412, 23.204], [6.072, 8.845, 17.103], [2.849, 9.666, 14.836], [9.106, 2.931, 19.556], [2.001, 3.028, 19.516], [2.034, 3.972, 23.141], [0.279, 4.011, 21.192], [9.034, 1.166, 23.21], [2.033, 2.6, 21.672], [7.283, 4.011, 21.189], [7.716, 7.31, 18.026], [9.033, 6.412, 23.204], [0.285, 6.736, 21.39], [8.404, 5.945, 15.718], [0.284, 9.262, 21.202], [8.921, 1.536, 18.092], [0.283, 10.518, 22.785], [5.534, 7.854, 21.682], [5.532, 3.969, 23.143], [4.451, 9.131, 15.773], [9.096, 10.474, 19.273], [3.442, 8.301, 17.39], [3.785, 6.736, 21.385], [2.033, 9.224, 23.156], [-0.132, 1.034, 14.257], [4.06, 4.128, 12.112], [0.088, 2.839, 17.456], [1.543, 2.509, 13.673], [5.483, 5.221, 18.749], [5.479, 8.134, 19.628], [8.687, 6.855, 18.869], [3.628, 6.722, 13.609], [4.075, 0.464, 13.107], [8.854, 5.517, 19.138], [4.769, 5.07, 12.651], [7.18, 8.964, 12.561], [0.748, 1.725, 16.971], [9.168, 1.309, 13.742], [5.528, 2.794, 19.563], [8.352, 4.975, 12.568], [-0.114, 4.224, 14.222], [0.643, 9.488, 15.043]]}, "run_times": ["melt and quench of 2 cells with the learned potential PET-MAD, 64 runs (162 atoms): 2,116 to 6,489 s each on 4 vCPUs (AMD EPYC, Intel Xeon).", "r²SCAN relaxation, 128 runs (162 atoms): 113 to 1,052 s each on 16 vCPUs (AMD EPYC, Intel Xeon).", "HSE06 single point, 4 runs (162 atoms): 430 to 796 s each on 16 vCPUs (AMD EPYC, Intel Xeon)."]}